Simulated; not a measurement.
{"formula": "CdCN3H6I3", "space_group": "Cc", "property": "piezoelectric response", "method": {"name": "r²SCAN+rVV10, from the Berry phases and stresses of strained cells, the Born charges and the vibrations at Γ, at 0 K, with the response to a field in r²SCAN", "program": "dft", "known_error": "In our tests of r²SCAN on three crystals like wurtzite, d₃₃ was 2 to 20% from the measured one, and a soft crystal's coefficients, or those whose electrons' and atoms' parts largely cancel, can be much further off."}, "notes": ["The H nuclei's zero-point motion is left out, and can change the response greatly where a hydrogen bond is short or a group of atoms turns easily.", "The coefficients are the independent ones of one domain, in Voigt's notation, with x along a and y in the plane of a and b. e is for a held strain, and d for a free crystal. Both change sign in the inverted crystal.", "The values leave out spin–orbit coupling.", "The remaining notes are on the crystal's structure and ground state.", "The gap in r²SCAN+rVV10 is typically 20 to 30% too narrow, by our tests.", "With spin–orbit coupling a gap in r²SCAN+rVV10 is usually too narrow, so it needn't be nearer the real one than the gap without."], "caution": "Some of these results are doubtful; see the notes after them.", "values": {"largest_longitudinal_e_C_per_m2": null, "largest_longitudinal_d_pC_per_N": null, "largest_shear_d_pC_per_N": null, "size_of_hydrostatic_d_pC_per_N": null, "largest_longitudinal_g_mV_m_per_N": null, "largest_thickness_coupling_k2_percent": null, "largest_shear_thickness_coupling_k2_percent": null, "largest_clamped_film_e31f_C_per_m2": null, "largest_harvesting_figure_GPa": null, "e_C_per_m2": null, "d_pC_per_N": null}, "structure": {"cell": {"a": 8.247, "b": 16.188, "c": 8.092, "beta": 106.2}, "sites": [["Cd", "4a", 0, 0.0463, 0], ["C", "4a", 0.0376, 0.3182, 0.5825], ["N", "4a", 0.0177, 0.355, 0.431], ["N", "4a", 0.0175, 0.3611, 0.7153], ["N", "4a", 0.082, 0.2391, 0.6022], ["H", "4a", 0.0162, 0.331, 0.8244], ["H", "4a", 0.0224, 0.3215, 0.327], ["H", "4a", 0.0939, 0.2109, 0.7161], ["H", "4a", 0.11, 0.2065, 0.5075], ["H", "4a", 0.4624, 0.0825, 0.1946], ["H", "4a", 0.4701, 0.0871, 0.9118], ["I", "4a", 0.0559, 0.2121, 0.0782], ["I", "4a", 0.2828, 0.0477, 0.5056], ["I", "4a", 0.295, 0.4504, 0.1498]], "relaxed_in": "r²SCAN+rVV10", "starting_structure": "a calculated one from the Materials Project"}, "ground_state": {"method": "r²SCAN+rVV10", "program": "dft", "energy_above_hull_meV_per_atom": 14, "magnetic_order": "none"}, "notes_on_the_results": {"notes": ["The numbers that follow are only as calculated, and are too unsure to count as results. A small error in the forces would change the coefficients e by more than a quarter, mostly through the vibration at 19 cm⁻¹. That vibration's kinetic energy is 70% I and 20% N.", "Piezoelectric stress coefficients, with x along a and y in the plane of a and b: e₁₁ = 0.02, e₁₂ = 0.06, e₁₃ = 0.06, e₁₅ = −0.04, e₂₄ = −0.06, e₂₆ = −0.04, e₃₁ = −0.07, e₃₂ = −0.04, e₃₃ = −0.02 and e₃₅ = −0.14 C/m².", "Elastic constants, with the atoms free and no field: C₁₁ = 16.0, C₁₂ = 8.9, C₁₃ = 5.7, C₂₂ = 23.5, C₂₃ = 9.8, C₃₃ = 21.4, C₄₄ = 4.2, C₅₅ = 2.8, C₆₆ = 5.2, C₁₅ = 0.5, C₂₅ = −1.3, C₃₅ = −2.9 and C₄₆ = −2.1 GPa.", "The longitudinal e is largest in size along (x, y, z) = (0.63, 0.00, 0.78), at −0.14 C/m². Of that, +0.10 comes from the electrons with the atoms held, and −0.24 from the atoms' shifts, to which the vibration at 114 cm⁻¹ (59% I and 31% Cd, by kinetic energy) gives −0.14.", "A plate's most nearly longitudinal thickness vibration has a coupling k² of up to 2.5%, with the plate's normal along (x, y, z) = (0.69, 0.00, 0.73). Along it, the static permittivity with the cell held is 7.0, and the stiffness against stretching is 13 GPa. A shear thickness vibration's k² is too unsure to count as a result, since a small error in the forces would change it by more than a quarter.", "In a film that its substrate holds in the plane, the transverse coefficient e₃₁,f, which is the charge on its faces for a stretch in the plane, is up to 0.22 C/m² in size, with the film's normal along (x, y, z) = (−0.38, 0.00, 0.93). With that normal, e₃₁,f is −0.22 C/m² for a stretch along (x, y, z) = (0.93, 0.00, 0.38), against −0.12 for one across that. Of the −0.22, +0.13 comes from the electrons with the atoms held, and −0.35 from the atoms' shifts. The harvesting figure e₃₁,f²/ε is up to 0.76 GPa, with the normal along (x, y, z) = (0.82, 0.00, 0.57), where e₃₁,f is 0.21 C/m² in size and the film's relative permittivity is 6.8.", "The strain coefficients d are too unsure to count one by one, since together they would change by more than a quarter with C₁₁, C₂₂, … C₆₆ each 1 GPa stiffer and the vibrations stiffer by their likely error. Most of that change comes from the elastic constants. So stiffened, the largest longitudinal d would be 19.1 pC/N, a plate's largest voltage coefficient g would be 302 mV m/N and the largest shear coefficient would be 34.7 pC/N. The hydrostatic coefficient is too unsure to count as a result, since a small error in the forces would change it by more than a quarter.", "Those oversensitive figures came out as follows: the shear k² 11.4%, the largest longitudinal d 31.8 pC/N, a plate's largest g 444.3 mV m/N, the largest shear coefficient 61.0 pC/N and the hydrostatic coefficient 9.5 pC/N.", "The lowest vibration at Γ, at 19 cm⁻¹, is too near zero to tell whether the crystal would distort."]}, "run_times": {"this_property": ["r²SCAN+rVV10 finite-difference Γ-point phonons with their ground state (28 atoms, 3×3×3 k-mesh): 6.9 min on 16 vCPUs (AMD EPYC).", "r²SCAN DFPT permittivity and Born charges with their ground state (28 atoms, 3×3×3 k-mesh, further k-points of its own for the field's response): 43 s on 16 vCPUs (AMD EPYC).", "r²SCAN+rVV10 single point with Berry-phase polarisation, 9 runs (28 atoms, 3×3×3 k-mesh): 9 to 29 s each on 16 vCPUs (Intel Xeon), summing to 2.2 min.", "Together these used 2.6 vCPU-hours."]}}